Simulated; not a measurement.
{"step": "CH3C(C)(CH3)NH2* → CH3C(C)CH3* + NH2*", "face": "Mo(110)", "about": "Part of a network of reactions for the thermal atomic layer deposition of Mo on itself. The slab was cut from the crystal at rev-vdW-DF2's lattice (a = 3.149 Å), and is 6.7 Å thick, with its lowest 50% of atoms held. In rev-vdW-DF2's tests of this slab with Cl, CO and an adatom, a finer k-mesh than the energies' moved an energy of adsorption by up to 0.03 eV (1.5%), a wider cell (where the site was the same) by 0.02 eV (0.8%), and more held layers by 0.02 eV (0.9%), where the percentages are of those energies' mean size. ", "method": "Plane-wave PAW DFT in our DFT code. rev-vdW-DF2 made the structures and vibrations, from starts that learned potentials proposed, and r²SCAN+rVV10, optB88-vdW and RPBE are single points on those structures. optB88-vdW is close kin to rev-vdW-DF2, so their agreement shows little, and RPBE has no dispersion, so it binds large fragments too weakly. A star marks what is adsorbed. Each fragment is alone in its cell on a clean face, where a film that grows is crowded and rough. Energies are electronic, with no zero-point energy unless they say so. The slab is Mo64, with its lowest 32 atoms held, in a cell of 1.12 nm² by 25 Å, with a dipole correction. Its k-mesh is 2×2 shifted for structures and 3×3 for energies, which are extrapolated from a Gaussian smearing of 0.2 eV. Each energy had a search for lower electronic states. rev-vdW-DF2's also tested for a magnet, and the other methods have spin only where it found one. Wavenumbers are with the slab held still, so by the reduced mass the stretch of a bond to one of its atoms is too low, by up to about half where that atom is much the lighter. Reactants and products are each at their lowest found, and apart, from runs that aren't among those timed here. Atoms count as bonded within 1.22 times the sum of their covalent radii plus 0.1 Å, and hollows of different stacking aren't told apart.", "search": "The learned potential PET-MAD began 18 scans and 40 guesses with the bonds half made, and refined the lowest, which it also tried at 24 other places. Another learned potential climbed from 32 copies of the lowest tops. DFT tried 3 of the lowest paths, and a lower one may exist. Moves between sites and conformers are taken to be faster than the step. One calculator jumped between all these structures, which is the likely cause of any warning on its trajectory's energy.", "known_errors": ["Against 15 barriers of small molecules on Ru, Rh, Ir and NiAl, derived from measurements (three are those of functionals that match molecular beams, one of them RPBE), the mean absolute error was 0.41 eV (46% of the mean size) in rev-vdW-DF2, 0.50 (55%) in r²SCAN+rVV10, 0.35 (39%) in optB88-vdW and 0.16 (18%) in RPBE. On average rev-vdW-DF2 put the 7 from the gas 0.56 eV (77%) too low, the 5 splittings on the surface 0.29 eV (31%) too low and the 3 recombinations 0.28 eV (22%) too high. In rev-vdW-DF2, 29 differences between them of over 0.2 eV (0.87 on average) were 58% off, and 86% had the right sign. So rev-vdW-DF2 missed our pass mark (0.2 eV and 25%, with differences under 50% off and 85% right in sign). RPBE met it. Trends between faces are barely tested. No measured case had a halogen, a precursor or a large ligand, or was on Mo or a silicide.", "A random 162 steps were searched again on PET-MAD alone, about three times as hard and from another seed. In rev-vdW-DF2 its top was over 0.1 eV lower (about 14% of a typical barrier) in 24, and that much higher in 11. Only 10 of the lower ones were converged saddles that lead to the products, and those were at most 0.5 eV lower.", "As a test of the program alone, VASP made r²SCAN+rVV10 single points on the same structures for 1099 steps of smaller fragments without spin. Its barriers differed from our DFT code's by a mean 0.004 eV (0.6% of their mean size), and by at most 0.03."], "outcome": "The top is a saddle that was converged on DFT's forces, with a negative curvature along its mode. DFT relaxations from its two sides gave the structures before and after it. Those could stop at 0.05 eV/Å, so either may be a shelf and no true minimum.", "top_above_the_reactants_eV": {"rev-vdW-DF2": 0.64, "r²SCAN+rVV10": 0.64, "optB88-vdW": 0.62, "RPBE": 0.74, "range": "0.12 eV, 18% of their mean size (0.02 eV without RPBE)"}, "reaction_energy_eV": {"rev-vdW-DF2": -0.61, "r²SCAN+rVV10": -0.62, "optB88-vdW": -0.65, "RPBE": -0.59, "range": "0.06 eV, 10% of their mean size (0.04 eV without RPBE)", "signs": "agree"}, "rates": {"about": "By transition-state theory, at kT/h over the highest in free energy of the top and the two sides, with no tunnelling, diffusion or count of equivalent paths. Where two fragments meet, a constant is per site, and is to be multiplied by both coverages. The adsorbate's atoms vibrate harmonically on a rigid slab, with imaginary modes and those under 50 cm⁻¹ raised to that, which understates the entropy of what is loosely bound.", "°C": [200, 300, 400], "forward": {"rev-vdW-DF2_zero_point_change_to_the_top_eV": -0.1, "rev-vdW-DF2_prefactor_over_the_top_at_300_°C_per_s": "1.3e+13", "log10_rate_constant_per_s": {"rev-vdW-DF2": [7.4, 8.4, 9.2], "r²SCAN+rVV10": [7.3, 8.4, 9.2], "optB88-vdW": [7.5, 8.5, 9.3], "RPBE": [6.2, 7.5, 8.4], "range": [1.3, 1.0, 0.9], "range_without_RPBE": [0.2, 0.1, 0.1]}}, "backward": {"rev-vdW-DF2_zero_point_change_to_the_top_eV": 0.02, "rev-vdW-DF2_prefactor_over_the_top_at_300_°C_per_s": "1.9e+12", "log10_rate_constant_per_s": {"rev-vdW-DF2": [-1.2, 1.1, 2.8], "r²SCAN+rVV10": [-1.3, 1.0, 2.7], "optB88-vdW": [-1.6, 0.8, 2.5], "RPBE": [-2.1, 0.4, 2.1], "range": [0.9, 0.7, 0.7], "range_without_RPBE": [0.4, 0.3, 0.3]}}}, "in_rev-vdW-DF2": {"apart": {"CH3C(C)(CH3)NH2*": "C to 4 Mo; N to 1 Mo", "CH3C(C)CH3*": "C to 3 Mo; C to 1 Mo", "NH2*": "N to 2 Mo"}, "along_the_path": {"before": {"eV_against_the_top_on_the_structures_mesh": -0.57, "parting_C2–N11_Å": 1.52, "bonded": "C to 4 Mo; N to 1 Mo"}, "top": {"eV_against_the_top_on_the_structures_mesh": 0.0, "parting_C2–N11_Å": 1.96, "bonded": "C to 4 Mo; N to 2 Mo"}, "after": {"eV_against_the_top_on_the_structures_mesh": -1.16, "parting_C2–N11_Å": 3.66, "bonded": "C to 3 Mo; C to 1 Mo; N to 2 Mo"}}, "at_the_top": {"bonds_to_the_slab_Å": {"C1–Mo(s)": [2.07, 2.1, 2.46, 2.56], "N11–Mo(s)": [2.28, 2.43]}, "own_bonds_Å": {"C1–C2": 1.45, "C2–C3": 1.51, "C2–C7": 1.51}, "bader_charge_e": -1.05, "bader_charges_e": {"C1": -0.91, "C2": 0.1, "C3": 0.02, "C7": 0.01, "N11": -1.07}, "work_function_eV": {"clean": 4.84, "with_it": 3.87}, "d_band_centre_of_the_bonded_atoms_when_clean_eV": -0.21, "largest_move_of_a_slab_atom_Å": 0.17, "wavenumbers_cm-1": "433i 76 116 121 160 215 231 267 300 332 403 457 491 547 578 794 817 844 898 968 1008 1044 1178 1249 1339 1355 1401 1411 1427 1435 1452 2872 2925 2959 2988 2998 3010 3276 3388", "structure_Å": "C1 0.00 0.00 1.29; C2 0.60 0.32 2.57; C3 -0.12 1.28 3.48; H4 -1.01 0.76 3.89; H5 -0.48 2.16 2.93; H6 0.50 1.60 4.33; C7 1.27 -0.82 3.31; H8 1.85 -0.46 4.18; H9 1.94 -1.41 2.65; H10 0.49 -1.51 3.66; N11 2.17 1.35 2.01; H12 2.19 2.23 2.54; H13 2.85 0.70 2.43; Mo(s) -1.74 1.23 0.06; Mo(s) -0.95 -1.36 0.06; Mo(s) 1.00 1.38 0.06; Mo(s) 1.76 -1.33 0.00; Mo(s) 3.65 1.23 0.09"}}, "run_times": ["a search for a fragment's poses with the learned potential PET-MAD (77 atoms): 617 s on 16 vCPUs (AMD EPYC).", "a search for a step's saddles with the learned potential PET-MAD (77 atoms): 597 s on 16 vCPUs (AMD EPYC).", "rev-vdW-DF2 search for a saddle and its ends in our DFT code, with the learned potential PET-MAD choosing the steps (77 atoms): 1,165 s on 16 vCPUs (AMD EPYC).", "rev-vdW-DF2 relaxation of a slab in our DFT code (64 atoms): 29 s on 16 vCPUs (AMD EPYC).", "rev-vdW-DF2 single point on a slab in our DFT code, with a search for lower electronic states, 3 runs (64 to 77 atoms): 20 to 367 s each on 16 vCPUs (AMD EPYC).", "r²SCAN+rVV10 single point on a slab in our DFT code, with a search for lower electronic states, 2 runs (64 to 77 atoms): 152 to 166 s each on 16 vCPUs (AMD EPYC).", "optB88-vdW single point on a slab in our DFT code, with a search for lower electronic states, 2 runs (64 to 77 atoms): 41 to 60 s each on 16 vCPUs (AMD EPYC).", "RPBE single point on a slab in our DFT code, with a search for lower electronic states, 2 runs (64 to 77 atoms): 45 to 60 s each on 16 vCPUs (AMD EPYC).", "searches for saddles and their ends with a learned potential, and not DFT (77 atoms): 16 s on one shared H100.", "rev-vdW-DF2 force constants of an adsorbate by finite differences in our DFT code, 3 runs (77 atoms): 389 to 685 s each on 16 vCPUs (AMD EPYC)."]}